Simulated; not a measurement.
{"formula": "CsMgNiCl6", "space_group": "C2", "property": "magnetic ground state among collinear orders", "method": {"name": "r²SCAN+U+rVV10 (U = 2.4 eV on Ni)", "program": "dft", "known_error": "On oxides and halides with a U in our tests, it told rightly whether a magnet has a net moment or is an antiferromagnet in 158 of 184, missed measured ordered moments by 0.3 μB on average, and gave an order to 10 of 11 that really have none. Its competing phases and elements may have used any of our builds. Put on one zero, their energies agreed within 0.13 meV per atom in nine of ten, but about one magnetic run in fifty ended in another state."}, "notes": ["The moments are spins alone, and a site's is that within a sphere whose radius is about 0.4 of its atom's shortest bond.", "A label such as Cl1 counts that element's sites, in the structure's order.", "In our tests on five chlorides and bromides, the gap in r²SCAN with a U was up to 1.5 eV too narrow."], "caution": "Some of these results are doubtful; see the notes after them.", "values": {"magnetic_order": "antiferromagnetic", "kind_of_order_is_decided_in_this_method": true, "net_moment_μB_per_formula_unit": 0.0, "site_moments_μB": {"Ni": [1.18, -1.18], "Cl1": [0.06, -0.06], "Cl2": [0.05, -0.05], "Cl3": [0.09, -0.09]}, "list_of_orders": [{"order": "the ground state's order (spins opposed in all of the Ni–Ni pairs at 6.11 Å and all at 7.81 Å)", "energy_meV_per_magnetic_atom": -1.5}, {"order": "spins opposed in all of the Ni–Ni pairs at 6.11 Å and none at 7.81 Å", "energy_meV_per_magnetic_atom": -1.3}, {"order": "spins opposed in half of the Ni–Ni pairs at 6.11 Å and all at 7.81 Å", "energy_meV_per_magnetic_atom": -0.7}, {"order": "spins opposed in half of the Ni–Ni pairs at 6.11 Å and none at 7.81 Å", "energy_meV_per_magnetic_atom": -0.6}, {"order": "parallel spins", "energy_meV_per_magnetic_atom": 0}]}, "structure": {"cell": {"a": 6.404, "b": 10.414, "c": 7.811, "beta": 92.91}, "sites": [["Cs", "2a", 0, 0, 0], ["Mg", "2b", 0, 0.6674, 0.5], ["Ni", "2b", 0, 0.3214, 0.5], ["Cl", "4c", 0.1397, 0.4777, 0.6678], ["Cl", "4c", 0.1733, 0.1734, 0.6647], ["Cl", "4c", 0.2009, 0.8077, 0.692]], "relaxed_in": "r²SCAN+U+rVV10 (U = 2.4 eV on Ni)", "starting_structure": "a calculated one from the Alexandria database"}, "ground_state": {"method": "r²SCAN+U+rVV10", "program": "dft", "energy_above_hull_meV_per_atom": 121}, "notes_on_the_results": {"notes": ["By their coarse meshes of k-points, the list's energies can be several meV off.", "Spins are opposed in all of the Ni–Ni pairs at 6.11 Å and in none at 6.40 Å. With its spins parallel, the net moment is 1.00 μB per formula unit, which counts the spin outside the spheres too.", "This is the lowest state found from seven collinear starts. The list's distances and energies, per Ni, are from rougher runs with fewer k-points, on the structure relaxed from parallel spins. With the full k-points, and relaxed only where that promised a gain, this state lies 1.5 meV per Ni below parallel spins. Relaxing this order promised next to no gain, so its structure is the one to which the parallel start relaxed. The list leaves out further states, from +0.3 up.", "The electrons with a U may settle in several states, and this is the lowest that a search found in this cell."]}}